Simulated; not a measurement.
{"title": "Alkene elimination, on α-cristobalite SiO₂(101) with 4.9 single silanols per nm²: first AlMe₂(OiPr) monomer binds at O–H and loses Me as CH₄; and in this step the grafted group's OiPr loses an alkene", "sort": "alkene elimination", "process": "Steps of this sort occur in a precursor's thermal decomposition, as in chemical vapour deposition. These molecules and this surface are one of many combinations that were calculated for comparison, and need not be a working process.", "equation": "O–AlMe(OiPr)* → O–AlMe(OH)* + MeCH=CH₂", "notation": "A star marks what is bound to the surface. The atoms before a grafted atom count the surface's hydrogens that its ligands have taken, and it may be bonded to more. Me is methyl and OiPr is isopropoxo.", "surface": "α-cristobalite SiO₂(101) with 4.9 single silanols per nm², carrying the product of O–H* + AlMe₂(OiPr) → O–AlMe(OiPr)* + CH₄. Its Al atom is bonded to one O and one OH of the face's own", "molecules": ["AlMe₂(OiPr), isopropoxodimethylaluminium (DMAI)"], "series": [{"series": "on several surfaces: first AlMe₂(OiPr) monomer binds at X–H and loses Me as CH₄; and in this step the grafted group's OiPr loses an alkene", "what_changes": "the surface", "here": "α-cristobalite SiO₂(101) with 4.9 single silanols per nm²"}, {"series": "on α-cristobalite SiO₂(101) with 4.9 single silanols per nm²: first MMe₂(OiPr) binds at O–H and loses Me as CH₄; and in this step the grafted group's OiPr loses an alkene", "what_changes": "the central atom M", "here": "Al"}], "method": {"slab": "The slab was cut from the bulk crystal, with two sheets of tetrahedra. Its lowest layers are held at the bulk's places, and their cut bonds are capped with H. Its top was annealed with the learned potential PET-MAD-S 1.6, and r²SCAN+rVV10 then chose among several forms. The cell has r²SCAN+rVV10's own lattice constants. For this record DFT relaxed all but the 40 held atoms of the slab's 127 (AlSi₃₂C₄H₂₅O₆₅), in a periodic cell of 12.86 by 12.86 Å at 99° (1.63 nm²) that is 25 Å high.", "dft": "Plane-wave PAW DFT in our DFT code, with a cutoff of 540 eV (around which the plane waves fade out), the Γ point alone, Gaussian smearing of 0.01 eV and a dipole correction. Each gas is one molecule in a box, at the same cutoff. Structures were converged on r²SCAN+rVV10's own forces, to 0.03 eV/Å unless a doubt says otherwise, by our optimiser, in which a learned potential only chooses the next point. Each energy is then a single point with a search for lower electronic states, magnetic ones included. The values in HSE06-D3(BJ), rev-vdW-DF2, RPBE and ωB97M-V are such single points on r²SCAN+rVV10's structures, and not those methods' own minima or saddles. RPBE has no dispersion term, so can put a state that dispersion binds, as it does a large adsorbed molecule, far too high.", "search": "Paths were searched with the potential PET-MAD (PET-MAD-S 1.6, learned from r²SCAN without spin), with D3(BJ) added. From 2 choices of reacting atoms it relaxed 197 poses with the bonds half made, tried to climb from 28 of them to saddles, and drove the bonds from 20 other starts, and found 48 paths, repeats included. The choices were of these sorts: through a ring of four atoms; with the hydrogen passed on by an OH bonded to one Si. A second learned potential made 136 further searches for saddles. 5 of the lowest paths were then tried in DFT. The record gives one that runs downhill from the gas if there is one, and otherwise the lowest, preferring those without side reactions. Each saddle has a negative curvature in DFT, and was followed down on both sides. A lower path, or another reaction altogether, may exist.", "zero_point_terms": "They are harmonic, from the vibrations of 15 atoms at and around the reacting bonds, with all the others held. Each is for r²SCAN+rVV10's own states, and needn't suit a method whose value is between others.", "warnings": "The optimiser's points go through the program's interface for dynamics, which can warn of a trajectory's energy whenever the search jumps to an unrelated structure. A real change of electronic state at a given structure shows against its single point, and is then listed as a doubt."}, "known_errors": ["This sort of step hasn't been checked against measurements. Where 17 of our saddles' energies from the gas were set against experiments, mostly for small molecules on silicon and metals, r²SCAN+rVV10 was off by 0.38 eV on average (70% of their mean size), and too low in 16. On the same structures the error was 0.30 eV (55%) in rev-vdW-DF2, 0.28 eV (51%) in RPBE.", "In 97 random steps of this kind, searched with one potential, a second search with twice the tries found a path more than 0.1 eV lower, or one with no barrier, in 16, where barriers averaged 0.9 eV. Three slower ones hadn't ended, and neither search can find a mechanism that wasn't among its routes.", "On our structures, mostly of non-metals, VASP's single points repeated 133 of r²SCAN+rVV10's barriers to 0.008 eV on average (1% of their mean size), and 159 reaction energies to 0.012 eV (1%). A finer k-mesh moved such values by under 0.01 eV on average (under 1%), and by 0.17 eV at most.", "Energies are electronic ones, extrapolated to no smearing, with no zero-point, thermal or entropy terms and no spin–orbit coupling. They hold for this slab and coverage, and the slab's size wasn't varied for this case."], "reacting_bonds": {"site_and_mechanism": "with the hydrogen passed on by an OH bonded to one Si", "bonds_to_form": ["O105–H122", "O120–H109"], "bonds_to_break": ["O120–C118", "C117–H122", "O105–H109"]}, "outcome": "One saddle was found on the path.", "values": [{"quantity": "barrier", "definition": "The energy of the saddle less that of the surface before the step.", "eV": {"r²SCAN+rVV10": 1.99, "HSE06-D3(BJ)": 2.18, "rev-vdW-DF2": 1.87, "RPBE": 1.95, "ωB97M-V": 2.28}, "agreement": "The slab's 4 methods with dispersion span 0.41 eV, or 21% of r²SCAN+rVV10's value.", "zero_point_term_to_add_eV": {"r²SCAN+rVV10": -0.17}}, {"quantity": "reverse barrier", "definition": "The energy of the saddle less that of the path's end.", "eV": {"r²SCAN+rVV10": 1.03, "HSE06-D3(BJ)": 1.22, "rev-vdW-DF2": 0.96, "RPBE": 1.23, "ωB97M-V": 1.37}, "agreement": "The slab's 4 methods with dispersion span 0.41 eV, or 40% of r²SCAN+rVV10's value.", "zero_point_term_to_add_eV": {"r²SCAN+rVV10": -0.08}}, {"quantity": "reaction energy", "definition": "The energy of the products apart less that of the surface before the step. It's negative where the step releases energy. The surface after was relaxed from this path's end, and may not be in its lowest form.", "eV": {"r²SCAN+rVV10": 1.5, "HSE06-D3(BJ)": 1.52, "rev-vdW-DF2": 1.42, "RPBE": 0.76, "ωB97M-V": 1.43}, "agreement": "The slab's 4 methods with dispersion agree on the sign, and span 0.10 eV, or 7% of r²SCAN+rVV10's value. RPBE, without dispersion, has the same sign as r²SCAN+rVV10.", "zero_point_term_to_add_eV": {"r²SCAN+rVV10": -0.14}}, {"quantity": "reaction energy to the lowest product found", "definition": "The same equation's energy, to the lowest product of a separate search over sites and conformers, which a learned potential proposed and DFT relaxed. No path to that product was calculated. This case's series take this value. Its route or site, before it relaxed: through a ring of four atoms. In it O120 is bonded to H122 and Al112; H122 is bonded to O120.", "eV": {"r²SCAN+rVV10": 0.94, "HSE06-D3(BJ)": 0.96, "rev-vdW-DF2": 0.84, "RPBE": 0.25, "ωB97M-V": 0.89}, "agreement": "The slab's 4 methods with dispersion agree on the sign, and span 0.12 eV, or 13% of r²SCAN+rVV10's value. RPBE, without dispersion, has the same sign as r²SCAN+rVV10."}, {"quantity": "reaction energy before anything leaves", "definition": "The energy of the path's end less that of the surface before the step.", "eV": {"r²SCAN+rVV10": 0.96, "HSE06-D3(BJ)": 0.96, "rev-vdW-DF2": 0.91, "RPBE": 0.71, "ωB97M-V": 0.9}, "agreement": "The slab's 4 methods with dispersion agree on the sign, and span 0.06 eV, or 6% of r²SCAN+rVV10's value. RPBE, without dispersion, has the same sign as r²SCAN+rVV10.", "zero_point_term_to_add_eV": {"r²SCAN+rVV10": -0.09}}, {"quantity": "desorption energy of what leaves", "definition": "The energy of the products apart less that of the path's end. It includes the surface's relaxation afterwards, and no barrier to it was searched for.", "eV": {"r²SCAN+rVV10": 0.54, "HSE06-D3(BJ)": 0.56, "rev-vdW-DF2": 0.5, "RPBE": 0.05, "ωB97M-V": 0.52}, "agreement": "The slab's 4 methods with dispersion agree on the sign, and span 0.06 eV, or 11% of r²SCAN+rVV10's value. RPBE, without dispersion, has the same sign as r²SCAN+rVV10.", "zero_point_term_to_add_eV": {"r²SCAN+rVV10": -0.05}}], "rate_constants": {"about": "log₁₀ of rates in s⁻¹ over one saddle at one site, by harmonic transition-state theory. Each takes its method's energies, and r²SCAN+rVV10's quantum vibrations of the atoms that the zero-point terms cover, with those under 50 cm⁻¹ raised to that. The spread is that of the methods with dispersion. It isn't the whole error, since tunnelling, other paths, anharmonic motion and the other atoms' entropy are left out. None is given where a barrier is too low for the theory, or from a molecule that the method binds by under 3kT. They haven't been checked against measurements, and aren't rates of growth or etching.", "tables": [{"of": "From the surface before the step over the saddle.", "rates": [{"celsius": 100, "log10_per_second": {"r²SCAN+rVV10": -12.0, "HSE06-D3(BJ)": -14.6, "rev-vdW-DF2": -10.4, "RPBE": -11.4, "ωB97M-V": -15.9}, "spread_in_decades": 5.5}, {"celsius": 200, "log10_per_second": {"r²SCAN+rVV10": -6.7, "HSE06-D3(BJ)": -8.7, "rev-vdW-DF2": -5.4, "RPBE": -6.2, "ωB97M-V": -9.8}, "spread_in_decades": 4.4}, {"celsius": 300, "log10_per_second": {"r²SCAN+rVV10": -3.2, "HSE06-D3(BJ)": -4.9, "rev-vdW-DF2": -2.2, "RPBE": -2.9, "ωB97M-V": -5.8}, "spread_in_decades": 3.6}, {"celsius": 400, "log10_per_second": {"r²SCAN+rVV10": -0.8, "HSE06-D3(BJ)": -2.2, "rev-vdW-DF2": 0.1, "RPBE": -0.5, "ωB97M-V": -2.9}, "spread_in_decades": 3.0}]}, {"of": "Backwards from the path's end over the saddle. The molecule can desorb instead, so this doesn't rank gases by how readily they react.", "rates": [{"celsius": 100, "log10_per_second": {"r²SCAN+rVV10": -1.2, "HSE06-D3(BJ)": -3.8, "rev-vdW-DF2": -0.3, "RPBE": null, "ωB97M-V": -5.9}, "spread_in_decades": 5.6}, {"celsius": 200, "log10_per_second": {"r²SCAN+rVV10": 1.4, "HSE06-D3(BJ)": -0.6, "rev-vdW-DF2": 2.2, "RPBE": null, "ωB97M-V": -2.3}, "spread_in_decades": 4.5}, {"celsius": 300, "log10_per_second": {"r²SCAN+rVV10": 3.1, "HSE06-D3(BJ)": 1.4, "rev-vdW-DF2": 3.7, "RPBE": null, "ωB97M-V": 0.1}, "spread_in_decades": 3.6}, {"celsius": 400, "log10_per_second": {"r²SCAN+rVV10": 4.3, "HSE06-D3(BJ)": 2.9, "rev-vdW-DF2": 4.8, "RPBE": null, "ωB97M-V": 1.7}, "spread_in_decades": 3.1}]}]}, "states": {"about": "All of these are r²SCAN+rVV10's, unless a key names another method. An atom's number is its place in the cell, and a bonded neighbour is any atom within about 1.3 times the sum of the covalent radii, which at a saddle can be a mere contact. Energies count from the surface before the step, with any arriving gas far away. An imaginary wavenumber is from DFT's curvature along a direction that the optimiser's model gave, so its size is a lower limit. Stiff vibrations are the harmonic ones above 1300 cm⁻¹, of the atoms around the reacting bonds alone. A slab's gap and edges are those of the whole thin slab at its k-points, surface states and underside included, so they aren't the material's own. Where a molecule has no bound empty level, its LUMO is a state of its box. The dipole is the whole cell's, and is positive where its positive end is on top.", "in_order": [{"state": "the surface before the step", "is": "a minimum", "energy_eV": 0.0, "lengths_Å": {"O105–H122": 3.92, "O120–H109": 1.59, "O120–C118": 1.43, "C117–H122": 1.09, "O105–H109": 1.01}, "bonded_neighbours_Å": {"O105": "H109 1.01, Si82 1.60", "H109": "O105 1.01", "C117": "H122 1.09, H121 1.09, H123 1.09, C118 1.52", "C118": "H124 1.10, O120 1.43, C117 1.52, C119 1.52", "O120": "C118 1.43, Al112 1.74", "H122": "C117 1.09"}, "bader_charges_e": {"O105": -1.52, "H109": 0.66, "C117": 0.04, "C118": 0.57, "O120": -1.39, "H122": -0.01}, "gap_eV": {"r²SCAN+rVV10": 5.28, "HSE06-D3(BJ)": 6.23}, "band_edges_from_the_vacuum_eV": {"r²SCAN+rVV10": {"highest_filled": -6.73, "lowest_empty": -1.45}, "HSE06-D3(BJ)": {"highest_filled": -7.49, "lowest_empty": -1.26}}, "dipole_e_Å": 0.06}, {"state": "the path's start", "is": "a minimum", "energy_eV": 0.0, "lengths_Å": {"O105–H122": 2.86, "O120–H109": 1.59, "O120–C118": 1.43, "C117–H122": 1.09, "O105–H109": 1.01}}, {"state": "the saddle", "is": "a saddle", "energy_eV": 1.99, "lengths_Å": {"O105–H122": 1.37, "O120–H109": 0.99, "O120–C118": 2.14, "C117–H122": 1.27, "O105–H109": 1.68}, "angles_deg": {"C117–H122–O105": 174, "H109–O105–H122": 73, "C118–O120–H109": 96, "O105–H109–O120": 163}, "imaginary_wavenumber_per_cm": 668, "bonded_neighbours_Å": {"O105": "Si82 1.59", "H109": "O120 0.99", "C117": "H121 1.09, H123 1.09, H122 1.27, C118 1.40", "C118": "H124 1.08, C117 1.40, C119 1.48", "O120": "H109 0.99, Al112 1.73", "H122": "C117 1.27"}, "bader_charges_e": {"O105": -1.5, "H109": 0.64, "C117": -0.14, "C118": 0.09, "O120": -1.4, "H122": 0.4}, "gap_eV": {"r²SCAN+rVV10": 4.1, "HSE06-D3(BJ)": 5.05}, "dipole_e_Å": 0.24}, {"state": "the path's end", "is": "a minimum", "energy_eV": 0.96, "lengths_Å": {"O105–H122": 0.98, "O120–H109": 0.96, "O120–C118": 3.3, "C117–H122": 2.16, "O105–H109": 1.95}, "bonded_neighbours_Å": {"O105": "H122 0.98, Si82 1.62", "H109": "O120 0.96", "C117": "H121 1.08, H123 1.09, C118 1.33", "C118": "H124 1.09, C117 1.33, C119 1.49", "O120": "H109 0.96, Al112 1.71", "H122": "O105 0.98"}, "bader_charges_e": {"O105": -1.47, "H109": 0.59, "C117": -0.09, "C118": -0.03, "O120": -1.46, "H122": 0.61}, "gap_eV": {"r²SCAN+rVV10": 4.97, "HSE06-D3(BJ)": 5.92}, "dipole_e_Å": -0.2}, {"state": "the surface after the step", "is": "a minimum", "lengths_Å": {"O105–H122": 0.96, "O120–H109": 0.96, "O105–H109": 1.96}, "stiff_vibrations_per_cm": [3820, 3844], "bonded_neighbours_Å": {"O105": "H122 0.96, Si82 1.63", "H109": "O120 0.96", "O120": "H109 0.96, Al112 1.71", "H122": "O105 0.96"}, "bader_charges_e": {"O105": -1.43, "H109": 0.59, "O120": -1.46, "H122": 0.62}, "gap_eV": {"r²SCAN+rVV10": 4.89, "HSE06-D3(BJ)": 5.83}, "band_edges_from_the_vacuum_eV": {"r²SCAN+rVV10": {"highest_filled": -6.74, "lowest_empty": -1.85}, "HSE06-D3(BJ)": {"highest_filled": -7.49, "lowest_empty": -1.67}}, "dipole_e_Å": -0.31}, {"state": "the leaving gas", "is": "a molecule of C₃H₆", "bonded_neighbours_Å": {"C117": "H121 1.08, H123 1.08, C118 1.33", "C118": "H124 1.09, C117 1.33, C119 1.49"}, "bader_charges_e": {"C117": -0.04, "C118": -0.02}, "homo_lumo_gap_eV": {"r²SCAN+rVV10": 6.02, "HSE06-D3(BJ)": 6.58}}]}, "structures": {"about": "Positions in Å of the reacting groups and the atoms that hold them, with the vacuum along +z. The slab is periodic in its plane, so two bonded atoms may be printed a cell apart. The minima and saddles are r²SCAN+rVV10's.", "the path's start": "Si82 3.30 2.81 12.79; O105 2.96 2.13 14.20; H109 3.64 1.55 14.66; Al112 4.86 -1.05 15.02; C117 4.63 2.06 17.30; C118 5.54 1.35 16.32; C119 6.47 2.31 15.60; O120 4.75 0.64 15.36; H121 3.97 1.35 17.80; H122 4.02 2.80 16.77; H123 5.21 2.59 18.06; H124 6.15 0.62 16.88; H125 7.14 1.78 14.92; H126 5.89 3.04 15.02; H127 7.09 2.86 16.32", "the saddle": "Si82 3.29 2.84 12.83; O105 3.01 2.20 14.25; H109 4.02 1.02 14.89; Al112 4.90 -1.12 15.04; C117 4.47 3.29 16.16; C118 5.48 2.33 16.33; C119 6.74 2.38 15.56; O120 4.72 0.56 15.40; H121 3.81 3.46 17.00; H122 3.71 2.80 15.26; H123 4.78 4.18 15.62; H124 5.46 1.71 17.22; H125 7.28 1.44 15.59; H126 6.56 2.68 14.53; H127 7.38 3.16 16.01", "the path's end": "Si82 3.34 2.84 12.78; O105 3.11 2.22 14.27; H109 4.35 0.99 15.13; Al112 4.93 -1.22 15.07; C117 3.86 4.42 16.35; C118 4.89 3.59 16.48; C119 6.18 3.69 15.73; O120 4.98 0.41 15.58; H121 2.96 4.31 16.94; H122 3.36 2.82 15.00; H123 3.90 5.27 15.67; H124 4.81 2.75 17.16; H125 6.34 2.79 15.13; H126 6.20 4.56 15.08; H127 7.02 3.75 16.42"}, "run_times": ["search for the lowest product with the learned potential PET-MAD and D3(BJ), 2 runs (127 to 132 atoms): 323 to 746 s each on 16 vCPUs (AMD EPYC, Intel Xeon).", "first guesses at the step's saddles with the learned potential PET-MAD and D3(BJ), 2 runs (127 to 132 atoms): 485 to 565 s each on 16 vCPUs (AMD EPYC).", "relaxations with a learned potential, and not DFT, 2 runs (118 to 127 atoms): 15 to 65 s each on one shared H100.", "checks of the proposed structures with the learned potential PET-MAD and D3(BJ), 3 runs (127 to 132 atoms): 47 to 163 s each on 8 vCPUs (AMD EPYC, Intel Xeon).", "r²SCAN+rVV10 relaxation in our DFT code, with the learned potential PET-MAD choosing the steps, 10 runs (112 to 127 atoms): 32 to 130 s each on 16 vCPUs (AMD EPYC, Intel Xeon).", "r²SCAN+rVV10 single point in our DFT code, with a search for lower electronic states, 13 runs (112 to 127 atoms): 43 to 189 s each on 16 vCPUs (AMD EPYC, Intel Xeon).", "r²SCAN+rVV10 relaxation of a molecule in our DFT code, with the learned potential PET-MAD choosing the steps, 2 runs (9 to 20 atoms): 46 to 93 s each on 8 vCPUs (AMD EPYC, Intel Xeon).", "r²SCAN+rVV10 single point of a molecule in our DFT code, with a search for lower electronic states, 2 runs (9 to 20 atoms): 35 to 38 s each on 8 vCPUs (AMD EPYC).", "search for the step's paths with the learned potential PET-MAD and D3(BJ) (127 atoms): 1,636 s on 16 vCPUs (Intel Xeon).", "searches for saddles and their ends with a learned potential, and not DFT, 3 runs (127 atoms): 16 to 74 s each on one shared H100.", "turning groups about their bonds, with no energies: 3 s on 4 vCPUs (AMD EPYC).", "r²SCAN+rVV10 search for saddles and their ends in our DFT code, with the learned potential PET-MAD choosing the steps (127 atoms): 1,645 s on 16 vCPUs (Intel Xeon).", "rev-vdW-DF2 single point in our DFT code, with a search for lower electronic states, 2 runs (118 to 127 atoms): 57 to 65 s each on 16 vCPUs (AMD EPYC, Intel Xeon).", "RPBE single point in our DFT code, with a search for lower electronic states, 2 runs (118 to 127 atoms): 51 to 92 s each on 16 vCPUs (AMD EPYC, Intel Xeon).", "HSE06-D3(BJ) single point in our DFT code, with a search for lower electronic states (118 atoms): 15 s on one H100.", "ωB97M-V single point in our DFT code, with a search for lower electronic states (118 atoms): 28 s on one H100.", "rev-vdW-DF2 single point of a molecule in our DFT code, with a search for lower electronic states (9 atoms): 33 s on 8 vCPUs (AMD EPYC).", "RPBE single point of a molecule in our DFT code, with a search for lower electronic states (9 atoms): 21 s on 8 vCPUs (Intel Xeon).", "HSE06-D3(BJ) single point of a molecule in our DFT code, with a search for lower electronic states (9 atoms): 40 s on 8 vCPUs (AMD EPYC).", "ωB97M-V single point of a molecule in our DFT code, with a search for lower electronic states (9 atoms): 101 s on 8 vCPUs (AMD EPYC).", "HSE06-D3(BJ) single point in our DFT code, with a search for lower electronic states (127 atoms): 27 s on one H200.", "ωB97M-V single point in our DFT code, with a search for lower electronic states (127 atoms): 551 s on 16 vCPUs (AMD EPYC).", "rev-vdW-DF2 single points on 3 structures in our DFT code, with a search for lower electronic states (127 atoms): 277 s on 16 vCPUs (Intel Xeon).", "RPBE single points on 3 structures in our DFT code, with a search for lower electronic states (127 atoms): 174 s on 16 vCPUs (Intel Xeon).", "HSE06-D3(BJ) single points on 3 structures in our DFT code, with a search for lower electronic states (127 atoms): 45 s on one H100.", "ωB97M-V single points on 3 structures in our DFT code, with a search for lower electronic states (127 atoms): 123 s on one H100.", "r²SCAN+rVV10 force constants by finite differences in our DFT code, 4 runs (118 to 127 atoms): 454 to 2,242 s each on 16 vCPUs (AMD EPYC, Intel Xeon).", "r²SCAN+rVV10 force constants by finite differences in our DFT code (9 atoms): 344 s on 8 vCPUs (Intel Xeon)."]}